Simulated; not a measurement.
{"formula": "NiPdO", "space_group": "P4/mmm", "property": "electric field gradients and quadrupole couplings", "method": {"name": "r²SCAN", "program": "our DFT code", "known_error": "In our tests on 74 crystals, none a known magnet or with a U, 83 quadrupole couplings lay typically 10% from the measured ones, but small ones can be far off, and in four salts with nearly degenerate d orbitals Fe's Mössbauer splittings were mostly 1.6 to 3 times too large."}, "notes": ["The gradients are for atoms at rest. Vzz is the tensor's principal value of largest size. A coupling is the size of eQVzz/h, for the isotope's tabulated quadrupole moment Q (Stone, IAEA, INDC(NDS)-0833, 2021).", "The gradient at Ni is less sure than the known error says. In our repeats of gradients over 0.3 × 10²¹ V/m² that passed our other checks, our DFT code's and VASP's sizes differed by over a quarter at 17 of 48 sites of Ni and 12 of 44 of Ir, against 4% of all others.", "The gradients are those of the magnetic state, whose order, uneven filling of the orbitals or slight distortion can give a site a gradient or an asymmetry that the structure's symmetry forbids. Where it makes a site's atoms differ, the largest is given. An NQR line leaves out the hyperfine field of that order, which would split it.", "The remaining notes are on the crystal's structure and ground state.", "Without a U, r²SCAN can turn an insulating oxide or halide with moments into a metal.", "r²SCAN can give a metal moments that are too large, or that the real one lacks, and can choose the wrong order."], "caution": "Some of these results are doubtful; see the notes after them.", "structure": {"cell": {"a": 2.841, "c": 4.298}, "sites": [["Ni", "1a", 0, 0, 0], ["Pd", "1d", 0.5, 0.5, 0.5], ["O", "1c", 0.5, 0.5, 0]], "relaxed_in": "r²SCAN", "starting_structure": "a calculated one from the Alexandria database"}, "values": {"sites": {"Ni": {"Vzz_1e21_V_per_m2": 2.18, "asymmetry": 0.19, "isotope": "61Ni", "quadrupole_coupling_size_MHz": 8.52, "highest_NQR_line_MHz": 4.29}, "Pd": {"Vzz_1e21_V_per_m2": null}, "O": {"Vzz_1e21_V_per_m2": 5.4, "asymmetry": 0.11, "Vzz_axis": "along c (towards a neighbouring Pd)", "isotope": "17O", "quadrupole_coupling_size_MHz": 3.34, "highest_NQR_line_MHz": 1.0}}}, "ground_state": {"method": "r²SCAN", "program": "our DFT code", "energy_above_hull_meV_per_atom": 341, "magnetic_order": "antiferromagnetic"}, "notes_on_the_results": {"notes": ["In 10²¹ V/m², Vzz comes out as +9.02 (asymmetry 0.04) at Pd. That isn't given as a value, since it's what is left of large parts that cancel, on which our codes have disagreed.", "By Löwdin's projections, O's p orbital along the axis of Vzz holds 1.61 electrons, and the two across it 1.74 each on average. These counts move charge from anions to cations, so they compare only between sites with like neighbours, and to about 0.03 electron. In our tests an imbalance of under 0.2 electron followed the gradient poorly.", "At Ni, a coarser mesh of k-points may change the gradient by up to a quarter, or by 0.04 × 10²¹ V/m² where it is small.", "The remaining notes are on the crystal's structure and ground state.", "The crystal's relaxation began in space group Cmcm with 12 atoms in the primitive cell, and ended within 0.03 Å of the higher symmetry of space group P4/mmm.", "Started from a learned potential's guess instead, DFT relaxes the crystal into another form, with space group Cmcm and 11.93 Å³ per atom, which is 23 meV per atom lower, and which the energy above the hull doesn't count.", "In its magnetic order, a distortion strains the crystal by up to 0.2%, which is averaged out in the structure that is given."]}, "run_times": {"this_property": ["Our DFT code, r²SCAN single point with electric field gradients, 2 runs (24 atoms, spin-polarised): 80 s (288 k-points) and 2.1 min (9×9×9 k-mesh) on 16 vCPUs (AMD EPYC).", "Our DFT code, r²SCAN single point (24 atoms, 288 k-points, spin-polarised): 1.8 min on 16 vCPUs (AMD EPYC).", "Together these used 85 vCPU-minutes."]}}